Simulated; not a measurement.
{"formula": "Ba2Cu2IrO6", "space_group": "R-3m", "property": "a calculation that gave no result", "of": {"calculation": "the electrons' response", "settings": {"functional": "hse06"}}, "method": {"name": "the electrons' response in HSE06, for the crystal as relaxed in r²SCAN", "program": "dft"}, "notes": ["The remaining notes are on the crystal's structure and ground state.", "r²SCAN binds monovalent Cu in oxides too weakly against divalent Cu and the metal, by about 0.1 eV for each Cu atom in our test against measurement. So it makes Cu₂O unstable against CuO and Cu, though the real one is stable.", "Without a U, r²SCAN can turn an insulating oxide or halide with moments into a metal.", "The magnetic orders were compared without spin–orbit coupling, which is strong on Ir, and can change which is lowest.", "r²SCAN can give a metal moments that are too large, or that the real one lacks, and can choose the wrong order."], "caution": "The crystal's structure or ground state is in some doubt; see the notes after the results.", "structure": {"cell": {"a": 5.878, "c": 15.642}, "sites": [["Ba", "6c", 0, 0, 0.2236], ["Cu", "6c", 0, 0, 0.4146], ["Ir", "3a", 0, 0, 0], ["O", "18h", 0.1507, 0.8493, 0.0788]], "relaxed_in": "r²SCAN", "starting_structure": "a calculated one from the Alexandria database"}, "ground_state": {"method": "r²SCAN", "program": "dft", "energy_above_hull_meV_per_atom": 68, "magnetic_order": "antiferromagnetic"}, "notes_on_the_results": {"notes": ["It was stopped before it finished.", "The remaining notes are on the crystal's structure and ground state.", "A non-collinear magnetic order, of which none was calculated, is likely to be lower.", "In its magnetic order, a distortion shifts atoms by up to 0.01 Å, which is averaged out in the structure that is given."]}, "run_times": {"this_calculation": ["HSE06 single point (22 atoms, 30 k-points, spin-polarised): 77 s on 16 vCPUs (Intel Xeon).", "HSE06 DFPT permittivity and Born charges with their ground state, unfinished (22 atoms, 30 k-points, spin-polarised): 10 h on 32 vCPUs (Intel Xeon).", "Together these used 320 vCPU-hours."]}}